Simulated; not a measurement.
{"formula": "UOBr3", "space_group": "C2/m", "property": "magnetic ground state among collinear orders", "method": {"name": "r²SCAN+rVV10", "program": "dft", "known_error": "On compounds of Ce, Yb and the actinides in our tests, it told rightly whether a magnet has a net moment or is an antiferromagnet in 29 of 41, and gave moments to 30 of 43 that have no magnetic order. Its competing phases and elements may have used any of our builds. Put on one zero, their energies agreed within 0.13 meV per atom in nine of ten, but about one magnetic run in fifty ended in another state."}, "notes": ["The moments are spins alone, and a site's is that within a sphere whose radius is about 0.4 of its atom's shortest bond.", "A label such as Br1 counts that element's sites, in the structure's order.", "The values with spin–orbit coupling rest on a further run, with no atom moved and the spins started along c. All the others leave it out. A small change in an actinide's spin doesn't show that the coupling matters little.", "A partly filled 5f shell has several states in r²SCAN, and a calculation can end in one that is up to 0.1 eV per atom above the lowest, with another gap and another ranking of the magnetic orders.", "The moments on uranium are the spins alone, without the orbital moment, which opposes the spin and is usually as large or larger. The real moments on uranium, and their order, may be quite different, or they may vanish.", "r²SCAN puts the filled 5f levels of uranium too high and the empty ones too low, so the real gap may be much wider than r²SCAN's, as it was by 1.5 to 2 eV in our tests of three dioxides.", "With spin–orbit coupling a gap in r²SCAN+rVV10 is usually too narrow, so it needn't be nearer the real one than the gap without."], "caution": "Some of these results are doubtful; see the notes after them.", "structure": {"cell": {"a": 16.806, "b": 3.916, "c": 9.728, "beta": 118.66}, "sites": [["U", "4i", 0.2128, 0, 0.3123], ["O", "4i", 0.268, 0, 0.5873], ["Br", "4i", 0.0417, 0, 0.25], ["Br", "4i", 0.38, 0, 0.3547], ["Br", "4i", 0.3338, 0, 0.9361]], "relaxed_in": "r²SCAN+rVV10", "starting_structure": "a calculated one, made by putting other elements into a structure from the Materials Project or the Crystallography Open Database and relaxing it with the learned potential PET-OMat"}, "values": {"magnetic_order": "antiferromagnetic", "kind_of_order_is_decided_in_this_method": true, "net_moment_μB_per_formula_unit": 0.0, "site_moments_μB": {"U": [0.96, -0.96], "O": [0.03, -0.03], "Br1": [0.05, -0.05], "Br2": [0.05, -0.05], "Br3": [0.05, -0.05]}, "with_spin_orbit": {"sizes_of_spin_moments_μB": {"U": 0.85}}, "without_it_on_the_same_k_points": {"sizes_of_spin_moments_μB": {"U": 0.96}}, "list_of_orders": [{"order": "spins opposed in all of the U–U pairs at 3.80 Å, none at 3.91 Å, all at 6.81 Å and none at 7.04 Å", "energy_meV_per_magnetic_atom": -9.7}, {"order": "the ground state's order (spins opposed in all of the U–U pairs at 3.80 Å, none at 3.91 Å, all at 6.81 Å and all at 7.04 Å)", "energy_meV_per_magnetic_atom": -9.6}, {"order": "spins opposed in all of the U–U pairs at 3.80 Å, none at 3.91 Å, none at 6.81 Å and all at 7.04 Å", "energy_meV_per_magnetic_atom": -9.5}, {"order": "spins opposed in all of the U–U pairs at 3.80 Å, none at 3.91 Å, none at 6.81 Å and none at 7.04 Å", "energy_meV_per_magnetic_atom": -9.3}, {"order": "parallel spins", "energy_meV_per_magnetic_atom": 0}]}, "ground_state": {"method": "r²SCAN+rVV10", "program": "dft", "energy_above_hull_meV_per_atom": 0}, "notes_on_the_results": {"notes": ["By their coarse meshes of k-points, the list's energies can be several meV off.", "The crystal's relaxation moved far from the starting structure.", "Spins are opposed in all of the U–U pairs at 3.79 Å and in none at 3.92 Å. The spins form alternating (001) layers, 3.2 to 5.3 Å apart.", "This is the lowest state found from 16 collinear starts. The list's distances and energies, per U, are from rougher runs with fewer k-points, on the structure relaxed from parallel spins. With the two compared states relaxed and with the full k-points, this state lies 9.7 meV per U below parallel spins. The list leaves out further states, from −5.6 up."]}}